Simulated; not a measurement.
{"material": "Hf0.5Zr0.5O2 with Y on 6.25% of the cation sites and compensating vacancies on 1.56% of the O sites, as a (001) film at 0% biaxial strain", "series": ["Hf0.5Zr0.5O2 with 2 X on cation sites and 1 anion vacancy, in a cell of 32 formula units, as a (001) film at 0% strain: the element X changes", "Fluorite oxides with 2 Y on cation sites and 1 anion vacancy, in a cell of 32 formula units, as a (001) film at 0% strain: the host changes", "Hf0.5Zr0.5O2 with 2n Y on cation sites and n anion vacancies, in a cell of 32 formula units, as a (001) film at 0% strain: the number n changes", "Hf0.5Zr0.5O2 with 2 Y on cation sites and 1 anion vacancy, in a cell of 32 formula units, as a (001) film: the strain changes"], "method": "Plane-wave PAW DFT in our DFT code, with static nuclei, in a neutral periodic cell of 32 formula units, Hf15Zr15Y2O63. Structures were searched with the learned potential PET-MAD, which also proposed the steps, and relaxed on r²SCAN+rVV10's forces at the k-point (¼, ¼, ¼). Values in r²SCAN, PBEsol and LDA are each relaxed again in that functional, on its own lattice, and HSE06's are single points on the r²SCAN+rVV10 structures. Energies, gaps and charges are taken on four k-points that include Γ, after a search for lower electronic states, which also tries spin in the main method, and in the others if the gap is narrow. A gap is between the last filled and the first empty level there, a defect's included. The smooth cutoff is centred at 570 eV, or 510 eV in HSE06. The film is a bulk cell with no surfaces, whose plane is held at this strain from the same composition's stress-free polar phase (positive is tensile). It can stretch and shear out of that plane. The polar phase's long axis is a, its polar and spacer layers alternate along b, and its polar axis is c. Space groups are those of the pure oxides. Each phase was tested for a plateau by relaxing its atoms further, towards 0.001 eV/Å, and then its cell if they moved, and any fall of over 0.5 meV per formula unit was kept. The cations are in one fixed quasi-random arrangement. Coordinations are Hoppe's effective ones, with their weighted bond lengths. PET-MAD tried each compensating vacancy or guest anion on each site in turn, separately in each stress-free phase. The search for the tetragonal phase leans against forms in which Hf and Zr lose their eighth bond, and of two searches for a sevenfold phase, one that keeps it whole is preferred to one that half collapses. Each rival phase is clamped to the same plane, in the lowest of the orientations that fit it best. The polar phase has the film's named orientation, and is listed again in its own lowest one, which is the fair match for its rivals. Lattices are in the first one's axes. The orientations that are tried follow the pure phase's shape and symmetry, so with dopants or vacancies an untried one can lie lower. The other methods keep the main one's orientations, which needn't be their lowest, as the functionals differ in how far they favour a denser one. A phase that wasn't found may last in an orientation that fits less well. Two cells' levels are lined up by the mean electrostatic potential at their O atoms. There is no vibrational, surface or interface energy.", "known_errors": ["The checks against measurements give mean differences, for r²SCAN+rVV10 unless another method is named. Our marks were set beforehand. A value's is in brackets, and changes between compositions or stresses have to be within 50% of their size, with 80% going the right way.", "The polar phase's lattice constants, against measured ones of HfO2 with Ce, Y or Zr and of ZrO2: 0.6% off on 16 values (mark 1%). This met our marks.", "The HSE06 gap, against a film of Hf0.5Zr0.5O2: 6% too high on 1 value (mark 10%). This met our marks.", "The tetragonal phase's energy over the monoclinic's at 0 K, against the heats of that change in hot HfO2 and ZrO2: 28% too high on 2 values (mark 30%); the change is 98% off. This missed our marks.", "Whether the dopants with which one lab found a high remanent polarisation (Y, La, Sr, Ba, Nd, Sm and Er) favour polar over monoclinic HfO2, at 6.25%, more than those with a low one (Al, Ga, In, Mg, Co and Ni): 42 of 42 pairs go the right way. This met our marks. The order within either group wasn't tested.", "Which way HfO2's phases move with more Y, Sr, Ba, Mg or Ce, against experiment: 5 of 6 go the right way. This met our marks. The wrong one is Mg's.", "Other dopants weren't checked, nor the effects of vacancies or strain.", "VASP's r²SCAN+rVV10 differs by 6% on 23 energies (of 36 meV per formula unit on average).", "In undoped crystals, on 33 energies (of 47 meV per formula unit on average), the differences from the RPA are 6% for r²SCAN+rVV10, 33% for r²SCAN, 13% for PBEsol, 35% for LDA and 50% for HSE06.", "A doped cell's stress-free phases are searched twice, the second time harder. So a lower form may remain.", "Another quasi-random arrangement of the dopants changed 84 energies between phases by 24% on average, and 28 meV per formula unit at most."], "doubts": ["Some of these results are doubtful; see the notes after them."], "energy_over_the_polar_phase_meV_per_formula_unit": {"monoclinic (P2₁/c)": {"r²SCAN+rVV10": -19.9, "r²SCAN": -35.0, "PBEsol": -37.2, "LDA": -24.8, "HSE06": -44.3, "methods_agree_on_the_sign": "yes"}, "antipolar orthorhombic (Pbca)": {"r²SCAN+rVV10": -11.0, "r²SCAN": -7.4, "PBEsol": -8.4, "LDA": -10.3, "HSE06": -5.5, "methods_agree_on_the_sign": "yes"}, "tetragonal (P4₂/nmc)": {"r²SCAN+rVV10": 28.2, "r²SCAN": 29.3, "PBEsol": 26.7, "LDA": 19.3, "HSE06": 28.5, "methods_agree_on_the_sign": "yes"}, "best-oriented polar": {"r²SCAN+rVV10": 0.0, "r²SCAN": 0.0, "PBEsol": 0.0, "LDA": 0.0, "HSE06": 0.0, "methods_agree_on_the_sign": "too close to tell"}}, "lowest_of_these": {"r²SCAN+rVV10": "monoclinic", "r²SCAN": "monoclinic", "PBEsol": "monoclinic", "LDA": "monoclinic", "HSE06": "monoclinic"}, "changes": {"from": "Hf0.5Zr0.5O2 with Y on 6.25% of the cation sites and compensating vacancies on 1.56% of the O sites, stress-free", "the monoclinic (P2₁/c) phase's energy over that of the polar phase in the film's named orientation, in meV per formula unit": {"r²SCAN+rVV10": 8.2, "r²SCAN": 10.9, "PBEsol": 8.8, "LDA": 7.5, "HSE06": 14.9, "methods_agree_on_the_sign": "yes"}, "the antipolar orthorhombic (Pbca) phase's energy over that of the polar phase in the film's named orientation, in meV per formula unit": {"r²SCAN+rVV10": 1.6, "r²SCAN": 1.8, "PBEsol": 1.6, "LDA": 1.5, "HSE06": 1.0, "methods_agree_on_the_sign": "too close to tell"}, "the tetragonal (P4₂/nmc) phase's energy over that of the polar phase in the film's named orientation, in meV per formula unit": {"r²SCAN+rVV10": 8.9, "r²SCAN": 4.4, "PBEsol": 8.6, "LDA": 17.7, "HSE06": 5.8, "methods_agree_on_the_sign": "yes"}, "the polar phase's gap, in eV": {"r²SCAN+rVV10": 0.0, "r²SCAN": 0.0, "PBEsol": 0.01, "LDA": 0.01, "HSE06": 0.0, "methods_agree_on_the_sign": "too close to tell"}, "the polar phase's last filled and first empty levels, in eV": {"HSE06": [0.0, 0.01]}}, "phases": {"polar orthorhombic (Pca2₁)": {"search": "PET-MAD relaxed 17 starts, of which 17 kept this phase, and r²SCAN+rVV10 refined 1.", "r²SCAN+rVV10": {"a_b_c_A": [5.262, 5.055, 5.092], "angles_deg": [89.7, 90.0, 90.0], "volume_per_cation_site_A3": 33.86, "by_element": {"Y": {"coordination": 6.4, "bond_A": 2.257, "bader_charge_e": 2.24}, "Hf": {"coordination": 6.7, "bond_A": 2.131, "bader_charge_e": 2.73}, "Zr": {"coordination": 6.6, "bond_A": 2.142, "bader_charge_e": 2.69}, "O": {"coordination": 3.4, "bond_A": 2.14, "bader_charge_e": -1.36}}, "mean_anion_shifts_from_fluorite_A": {"tetragonal_along_a": 0.343, "polar_along_c": 0.271, "antipolar_along_c": 0.268}, "mean_stress_in_the_plane_GPa": 0.0, "rms_shift_from_the_pure_phase_A": 0.09}, "r²SCAN": {"a_b_c_A": [5.278, 5.067, 5.106], "angles_deg": [89.6, 90.0, 90.0]}, "PBEsol": {"a_b_c_A": [5.253, 5.05, 5.084], "angles_deg": [89.6, 90.0, 90.0]}, "LDA": {"a_b_c_A": [5.207, 5.012, 5.042], "angles_deg": [89.6, 90.0, 90.0]}, "gap_eV": {"r²SCAN+rVV10": 3.79, "r²SCAN": 3.87, "PBEsol": 3.4, "LDA": 3.36, "HSE06": 4.9}, "lowest_sites_found": [{"what": "anion vacancy", "bonded_sites": ["Hf", "Y", "Zr"], "nearest_dopant_A": 2.0}]}, "monoclinic (P2₁/c)": {"search": "PET-MAD relaxed 20 starts, of which 20 kept this phase, and r²SCAN+rVV10 refined 4.", "r²SCAN+rVV10": {"a_b_c_A": [5.262, 5.055, 5.295], "angles_deg": [98.5, 90.1, 90.0], "volume_per_cation_site_A3": 34.83, "by_element": {"Y": {"coordination": 6.8, "bond_A": 2.263, "bader_charge_e": 2.24}, "Hf": {"coordination": 6.6, "bond_A": 2.121, "bader_charge_e": 2.71}, "Zr": {"coordination": 6.6, "bond_A": 2.136, "bader_charge_e": 2.68}, "O": {"coordination": 3.4, "bond_A": 2.134, "bader_charge_e": -1.35}}, "mean_stress_in_the_plane_GPa": -1.2}, "r²SCAN": {"a_b_c_A": [5.278, 5.067, 5.324], "angles_deg": [98.7, 90.1, 90.0]}, "PBEsol": {"a_b_c_A": [5.253, 5.05, 5.304], "angles_deg": [98.8, 90.1, 90.0]}, "LDA": {"a_b_c_A": [5.207, 5.012, 5.252], "angles_deg": [98.8, 90.1, 90.0]}, "gap_eV": {"r²SCAN+rVV10": 4.18, "r²SCAN": 4.24, "PBEsol": 3.74, "LDA": 3.68, "HSE06": 5.3}, "last_filled_and_first_empty_levels'_shifts_from_the_polar_phase_eV": {"HSE06": [-0.06, 0.34]}, "lowest_sites_found": [{"what": "anion vacancy", "bonded_sites": ["Hf", "Hf", "Zr"], "nearest_dopant_A": 3.5}]}, "antipolar orthorhombic (Pbca)": {"search": "PET-MAD relaxed 18 starts, of which 18 kept this phase, and r²SCAN+rVV10 refined 2.", "r²SCAN+rVV10": {"a_b_c_A": [5.262, 5.055, 5.081], "volume_per_cation_site_A3": 33.79, "by_element": {"Y": {"coordination": 6.4, "bond_A": 2.259, "bader_charge_e": 2.24}, "Hf": {"coordination": 6.8, "bond_A": 2.136, "bader_charge_e": 2.73}, "Zr": {"coordination": 6.7, "bond_A": 2.149, "bader_charge_e": 2.69}, "O": {"coordination": 3.4, "bond_A": 2.145, "bader_charge_e": -1.36}}, "mean_stress_in_the_plane_GPa": 1.6}, "r²SCAN": {"a_b_c_A": [5.278, 5.067, 5.095]}, "PBEsol": {"a_b_c_A": [5.253, 5.05, 5.074]}, "LDA": {"a_b_c_A": [5.207, 5.012, 5.032]}, "gap_eV": {"r²SCAN+rVV10": 3.92, "r²SCAN": 4.01, "PBEsol": 3.51, "LDA": 3.47, "HSE06": 5.02}, "last_filled_and_first_empty_levels'_shifts_from_the_polar_phase_eV": {"HSE06": [-0.09, 0.03]}, "lowest_sites_found": [{"what": "anion vacancy", "bonded_sites": ["Hf", "Y", "Zr"], "nearest_dopant_A": 2.0}]}, "tetragonal (P4₂/nmc)": {"search": "PET-MAD relaxed 17 starts, of which 17 kept this phase, and r²SCAN+rVV10 refined 3.", "r²SCAN+rVV10": {"a_b_c_A": [5.262, 5.055, 5.095], "angles_deg": [91.1, 89.0, 90.0], "volume_per_cation_site_A3": 33.87, "by_element": {"Y": {"coordination": 7.5, "bond_A": 2.316, "bader_charge_e": 2.26}, "Hf": {"coordination": 6.4, "bond_A": 2.124, "bader_charge_e": 2.73}, "Zr": {"coordination": 6.6, "bond_A": 2.15, "bader_charge_e": 2.69}, "O": {"coordination": 3.3, "bond_A": 2.146, "bader_charge_e": -1.36}}, "mean_stress_in_the_plane_GPa": 1.3, "rms_shift_from_the_pure_phase_A": 0.22, "share_of_Hf_and_Zr_with_eight_bonds_of_those_that_vacancies_allow": 0.46}, "r²SCAN": {"a_b_c_A": [5.278, 5.067, 5.113], "angles_deg": [91.2, 88.7, 90.0]}, "PBEsol": {"a_b_c_A": [5.253, 5.05, 5.088], "angles_deg": [91.2, 88.9, 90.0]}, "LDA": {"a_b_c_A": [5.207, 5.012, 5.043], "angles_deg": [91.1, 89.0, 90.0]}, "gap_eV": {"r²SCAN+rVV10": 4.63, "r²SCAN": 4.6, "PBEsol": 4.1, "LDA": 4.12, "HSE06": 5.78}, "last_filled_and_first_empty_levels'_shifts_from_the_polar_phase_eV": {"HSE06": [-0.1, 0.78]}, "lowest_sites_found": [{"what": "anion vacancy", "bonded_sites": ["Hf", "Hf", "Zr", "Zr"], "nearest_dopant_A": 4.1}]}, "best-oriented polar": {"search": "PET-MAD relaxed 18 starts, of which 18 kept this phase, and r²SCAN+rVV10 refined 2.", "r²SCAN+rVV10": {"a_b_c_A": [5.262, 5.055, 5.092], "angles_deg": [89.7, 90.0, 90.0], "volume_per_cation_site_A3": 33.86, "by_element": {"Y": {"coordination": 6.4, "bond_A": 2.257, "bader_charge_e": 2.24}, "Hf": {"coordination": 6.7, "bond_A": 2.131, "bader_charge_e": 2.73}, "Zr": {"coordination": 6.6, "bond_A": 2.142, "bader_charge_e": 2.69}, "O": {"coordination": 3.4, "bond_A": 2.14, "bader_charge_e": -1.36}}, "mean_stress_in_the_plane_GPa": 0.0}, "r²SCAN": {"a_b_c_A": [5.278, 5.067, 5.106], "angles_deg": [89.6, 90.0, 90.0]}, "PBEsol": {"a_b_c_A": [5.253, 5.05, 5.084], "angles_deg": [89.6, 90.0, 90.0]}, "LDA": {"a_b_c_A": [5.207, 5.012, 5.042], "angles_deg": [89.6, 90.0, 90.0]}, "gap_eV": {"r²SCAN+rVV10": 3.79, "r²SCAN": 3.87, "PBEsol": 3.4, "LDA": 3.36, "HSE06": 4.9}, "last_filled_and_first_empty_levels'_shifts_from_the_polar_phase_eV": {"HSE06": [0.0, 0.0]}}, "non-polar orthorhombic (Pbcn)": {"not_found": "It wasn't found without stress, so it wasn't tried as a film."}}, "r²SCAN+rVV10_structure_of_the_polar_phase": {"cell_A": [[10.525, 0.0, 0.0], [0.0, 10.11, 0.0], [0.002, 0.062, 10.183]], "fractional_positions": {"Y": "0.0117 0.0048 0.0031; 0.2350 0.5137 0.2583", "Hf": "0.0155 0.0100 0.4985; 0.9809 0.2413 0.7498; 0.0153 0.5095 0.5036; 0.9847 0.7415 0.2501; 0.2645 0.2411 0.5021; 0.2660 0.7443 0.5019; 0.5015 0.2367 0.2592; 0.4854 0.2415 0.7513; 0.5141 0.5098 0.9965; 0.5133 0.5120 0.4965; 0.4840 0.7434 0.2483; 0.7338 0.0091 0.7518; 0.7652 0.2428 0.9999; 0.7675 0.2419 0.5021; 0.7669 0.7385 0.9965", "Zr": "0.9830 0.2446 0.2505; 0.0146 0.5090 0.0001; 0.9825 0.7407 0.7497; 0.2350 0.0117 0.2535; 0.2322 0.0058 0.7448; 0.2594 0.2325 0.9819; 0.2342 0.5081 0.7491; 0.2649 0.7416 0.9980; 0.5159 0.0077 0.0029; 0.5160 0.0063 0.5027; 0.4849 0.7411 0.7497; 0.7405 0.0069 0.2500; 0.7328 0.5114 0.2496; 0.7324 0.5075 0.7479; 0.7664 0.7432 0.4999", "O": "0.1421 0.1517 0.1272; 0.1170 0.1486 0.3760; 0.1308 0.1456 0.6220; 0.1200 0.1488 0.8664; 0.0694 0.4056 0.1764; 0.1757 0.4077 0.4448; 0.0626 0.4121 0.6865; 0.1872 0.4119 0.9377; 0.1270 0.6556 0.1233; 0.1147 0.6490 0.3796; 0.1347 0.6443 0.6249; 0.1159 0.6401 0.8732; 0.0705 0.9128 0.1991; 0.1872 0.9166 0.4381; 0.0645 0.9099 0.6771; 0.1878 0.9054 0.9206; 0.3855 0.1410 0.1267; 0.3712 0.1116 0.3756; 0.3851 0.1096 0.6244; 0.3678 0.1004 0.8726; 0.4164 0.3552 0.4046; 0.3155 0.3375 0.6800; 0.4282 0.3430 0.9270; 0.3865 0.6094 0.1229; 0.3715 0.6193 0.3801; 0.3828 0.6046 0.6250; 0.3668 0.6065 0.8739; 0.3228 0.8510 0.1732; 0.4328 0.8464 0.4261; 0.3191 0.8403 0.6765; 0.4374 0.8399 0.9295; 0.6380 0.1445 0.1286; 0.6214 0.1436 0.3808; 0.6353 0.1458 0.6291; 0.6131 0.1447 0.8787; 0.5516 0.4085 0.1742; 0.6729 0.4040 0.4244; 0.5630 0.4073 0.6728; 0.6784 0.4078 0.9273; 0.6325 0.6447 0.1244; 0.6153 0.6454 0.3740; 0.6312 0.6425 0.6225; 0.6172 0.6444 0.8741; 0.5675 0.9142 0.1835; 0.6841 0.9100 0.4301; 0.5667 0.9107 0.6812; 0.6831 0.9112 0.9319; 0.8801 0.1154 0.1306; 0.8672 0.1072 0.3789; 0.8837 0.1055 0.6251; 0.8590 0.1126 0.8715; 0.8121 0.3465 0.1772; 0.9274 0.3450 0.4297; 0.8155 0.3409 0.6772; 0.9334 0.3388 0.9301; 0.8817 0.6071 0.1246; 0.8655 0.6065 0.3741; 0.8822 0.6061 0.6246; 0.8633 0.5988 0.8741; 0.8208 0.8430 0.1730; 0.9328 0.8420 0.4294; 0.8137 0.8412 0.6795; 0.9283 0.8283 0.9235"}}, "notes_on_the_results": {"doubts": ["The cell that is listed as tetragonal is so only on average. It has distorted with the cell's own period, and only 46% of the Hf and Zr that could have eight bonds keep them. An undistorted tetragonal phase would lie higher."]}, "run_times": ["one phase's search with PET-MAD, and its r²SCAN+rVV10 relaxations in our DFT code, 5 runs (95 atoms): 742 to 1,811 s each on 4 vCPUs (AMD EPYC).", "one phase's search with PET-MAD, and its r²SCAN+rVV10 relaxations in our DFT code, 5 runs (95 atoms): 990 to 2,363 s each on 8 vCPUs (AMD EPYC).", "tighter r²SCAN+rVV10 relaxations of the phases in our DFT code, 6 runs (95 atoms): 59 to 121 s each on 8 vCPUs (AMD EPYC, Intel Xeon).", "one phase's r²SCAN+rVV10 relaxations in our DFT code as a clamped film, with starts and steps from PET-MAD, 5 runs (95 atoms): 112 to 903 s each on 8 vCPUs (AMD EPYC, Intel Xeon).", "r²SCAN+rVV10 single points in our DFT code, with a search for lower electronic states and Bader charges (95 atoms): 4,176 s on 8 vCPUs (Intel Xeon).", "the phases, bands and saddle relaxed again in r²SCAN, in our DFT code, with steps from PET-MAD (95 atoms): 3,076 s on 8 vCPUs (AMD EPYC).", "tighter r²SCAN relaxations of the phases in our DFT code (95 atoms): 293 s on 8 vCPUs (AMD EPYC).", "r²SCAN single points in our DFT code, with a search for lower electronic states (95 atoms): 676 s on 8 vCPUs (AMD EPYC).", "the phases, bands and saddle relaxed again in PBEsol, in our DFT code, with steps from PET-MAD (95 atoms): 1,533 s on 8 vCPUs (Intel Xeon).", "tighter PBEsol relaxations of the phases in our DFT code (95 atoms): 676 s on 8 vCPUs (Intel Xeon).", "PBEsol single points in our DFT code, with a search for lower electronic states (95 atoms): 149 s on 8 vCPUs (AMD EPYC).", "the phases, bands and saddle relaxed again in LDA, in our DFT code, with steps from PET-MAD (95 atoms): 1,255 s on 8 vCPUs (AMD EPYC).", "tighter LDA relaxations of the phases in our DFT code (95 atoms): 196 s on 8 vCPUs (Intel Xeon).", "LDA single points in our DFT code, with a search for lower electronic states (95 atoms): 258 s on 8 vCPUs (Intel Xeon).", "HSE06 single points in our DFT code, with a search for lower electronic states (95 atoms): 3,279 s on 16 vCPUs (Intel Xeon)."]}